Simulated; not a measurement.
{"formula": "SrAu9Al2", "space_group": "I4_1/amd", "property": "electric field gradients and quadrupole couplings", "method": {"name": "r²SCAN", "program": "dft", "known_error": "These runs use's own PAW data, which differ from the ground state's."}, "notes": ["The gradients are for atoms at rest. Vzz is the tensor's principal value of largest size. A coupling is the size of eQVzz/h, for the isotope's tabulated quadrupole moment Q (Stone, IAEA, INDC(NDS)-0833, 2021). A site's number counts its element's sites in the structure's order.", "Spin–orbit coupling is left out, which can move the gradients at and beside Au. In our tests it moved some heavy elements' by next to nothing, and Bi's in Bi₂Se₃ by over half."], "caution": "Some of these results are doubtful; see the notes after them.", "structure": {"origin_choice": 2, "cell": {"a": 11.241, "c": 7.186}, "sites": [["Sr", "4a", 0, 0.75, 0.125], ["Au", "4b", 0, 0.25, 0.375], ["Au", "32i", 0.1208, 0.0499, 0.1832], ["Al", "8d", 0, 0, 0.5]], "relaxed_in": "r²SCAN", "starting_structure": "a calculated one from the Alexandria database"}, "values": {"sites": {"Sr": {"Vzz_1e21_V_per_m2": -0.5, "asymmetry": 0.0, "isotope": "87Sr", "quadrupole_coupling_size_MHz": 3.65, "highest_NQR_line_MHz": 0.609}, "Au1": {"Vzz_1e21_V_per_m2": 5.73, "asymmetry": 0.0, "Vzz_axis": "along c", "isotope": "197Au", "quadrupole_coupling_size_MHz": 75.8, "highest_NQR_line_MHz": 37.9}, "Au2": {"Vzz_1e21_V_per_m2": -7.64, "asymmetry": 0.53, "Vzz_axis": "at 44° to its shortest bond (to Al)", "isotope": "197Au", "quadrupole_coupling_size_MHz": 101, "highest_NQR_line_MHz": 52.8}, "Al": {"Vzz_1e21_V_per_m2": 1.37, "asymmetry": 0.27, "isotope": "27Al", "quadrupole_coupling_size_MHz": 4.87, "highest_NQR_line_MHz": 1.44}}}, "ground_state": {"method": "r²SCAN", "program": "dft", "energy_above_hull_meV_per_atom": 21, "magnetic_order": "none"}, "notes_on_the_results": {"notes": ["By Löwdin's projections in the DFT code, Au1's d orbitals hold 9.71 electrons, and dxy + dx²−y² − (dxz + dyz)/2 − dz² is −0.04, with z along the axis of Vzz; Au2's d orbitals hold 9.70 electrons, and dxy + dx²−y² − (dxz + dyz)/2 − dz² is +0.01, with z along the axis of Vzz. These counts move charge from anions to cations, so they compare only between sites with like neighbours, and to about 0.03 electron. A positive imbalance makes Vzz more positive, but uneven p orbitals, which aren't counted, often outweigh it.", "The gradient at Au1 and Au2 is less sure than the known error says. Those of linear gold(I) were 11 to 38% too small, and those of square-planar gold(III) up to 1.9 mm/s off, most of all where the measured one is near zero.", "At Sr and Al, a coarser mesh of k-points may change the gradient by up to a quarter, or by 0.04 × 10²¹ V/m² where it is small."]}, "run_times": {"this_property": ["r²SCAN single point with electric field gradients (24 atoms, 384 k-points): 4.9 min on 4 vCPUs (Intel Xeon).", "r²SCAN single point with electric field gradients on a coarser k-mesh as a check (24 atoms, 256 k-points): 2.4 min on 4 vCPUs (Intel Xeon).", "r²SCAN single point (24 atoms, 256 k-points): 33 s on 16 vCPUs (Intel Xeon).", "Together these used 38 vCPU-minutes."]}}